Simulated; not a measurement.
{"formula": "Ca3Mg2Zn", "space_group": "P4/mmm", "property": "optical response and colour of a metal", "method": {"name": "r²SCAN", "program": "dft", "known_error": "In our tests on 21 metals, its reflectance near 633 nm missed the measured one by 4 percentage points in the median, but by 19 to 28 in copper, TiN and AuAl₂, and in an earlier test by 38 in VN."}, "notes": ["The spectrum is that of independent particles, without local fields or spin–orbit coupling. The free electrons' damping isn't calculated, but taken as 0.1 eV. The transitions between bands are smeared by 0.1 eV, and their lifetimes, which would smooth peaks and dips, are left out.", "A reflectance is a flat surface's at normal incidence, and the colour is that of its mirror reflection in daylight. They and ε are means over polarisations. The film is free-standing and has that mean ε, and the sunlight is AM1.5G. The sphere is far smaller than the wavelength, and a value for a range is a mean over photon energy.", "The lowest plasmon is taken as the first energy at which ε₁ rises through zero with an ε₂ under 2, or under 5 if that zero is sharp. The strongest peak of energy loss can lie far higher. Over 8 eV ε₁ often grazes zero, so the plasmon can be many eV wide, and another zero could have counted. Its energy hasn't been tested against measurement."], "structure": {"cell": {"a": 3.764, "c": 12.228}, "sites": [["Ca", "1a", 0, 0, 0], ["Ca", "2g", 0, 0, 0.3563], ["Mg", "2h", 0.5, 0.5, 0.1767], ["Zn", "1d", 0.5, 0.5, 0.5]], "relaxed_in": "r²SCAN", "starting_structure": "a calculated one from the Alexandria database"}, "values": {"unscreened_plasma_energy_of_free_electrons_eV": 5.24, "least_unscreened_plasma_energy_over_polarisations_eV": 5.15, "polarisation_of_plasmon_and_onset": "none, as they are those of the mean ε", "lowest_plasmon_eV": 10.38, "interband_onset_eV": null, "reflectance_percent": {"450 nm": 59, "550 nm": 61, "633 nm": 61, "650 nm": 62}, "permittivity_at_633_nm": {"ε1": -7.0, "ε2": 9.7}, "interband_ε2": {"0.5 eV": 41, "0.75 eV": 11, "1 eV": 5.4, "1.25 eV": 7.2, "1.5 eV": 10, "2 eV": 9.3, "3 eV": 5.2, "5 eV": 2.4}, "plasmonic_quality_−ε1/ε2_at_633_nm": 0.72, "colour_CIELAB": {"L*": 82, "a*": -1, "b*": 1, "C*": 2}, "sunlight_absorbed_by_an_opaque_piece_percent": 30, "daylight_through_a_10_nm_film_percent": 40, "width_of_hyperbolic_range_eV": 0.0, "absorption_of_a_small_sphere_in_water_um2_per_um3": {"400 to 700 nm": 34, "700 to 1350 nm": 7.3}, "mean_interband_ε2_from_800_to_2500_nm": 11}, "ground_state": {"method": "r²SCAN", "program": "dft", "energy_above_hull_meV_per_atom": 24, "magnetic_order": "none"}, "notes_on_the_results": {"notes": ["The free electrons' plasma energy is 5.24 eV (5.2 across c and 5.4 along c). With the transitions between bands, the lowest plasmon lies at 10.38 eV, where the mean ε₁ rises through zero and ε₂, with the free electrons' part, is 0.21.", "Up to 8 eV, the mean ε₂ of the transitions between bands has a local peak of 10 at 1.6 eV. It is already over 1 at 0.3 eV, the lowest energy that is looked at, so no onset is given. A clear window, in which it stays under 1 just above the plasmon, is looked for only where the plasmon lies under 5 eV.", "At 633 nm, depending on the polarisation, it reflects 63% across c and 58% along c, a contrast of 5 points.", "Between 0.5 and 5 eV, a small sphere of it in water absorbs with its most prominent peak at 4.58 eV, where its cross-section for each volume is 159 μm² per μm³ and ε is −2.6 + 2.3i for the polarisation that absorbs most. The sphere's plasmon needs ε₁ near −3.5 and a small ε₂."]}, "run_times": {"this_property": ["r²SCAN single point with independent-particle optics (6 atoms, 384 k-points, 192-point k-mesh for the optics, 97 bands, k·p interpolation between the k-points): 46 s on 4 vCPUs (AMD EPYC)."]}}